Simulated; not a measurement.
{"formula": "ScAlO3", "space_group": "Pnma", "property": "relaxed structure and ground state", "method": {"name": "rev-vdW-DF2", "program": "VASP 6.6.1", "in_general": "The crystal is relaxed with density functional theory in VASP, a plane-wave PAW code, using rev-vdW-DF2, a nonlocal van der Waals functional, with spin. DFT starts from a learned potential's guess (PET-MAD or PET-OMat) where that lies near the starting structure, and from the starting structure too where the guess goes far. A few collinear magnetic orders are tried wherever a moment survives, and the relaxation keeps the starting symmetry unless such an order lowers it. All this is at 0 K, for perfectly ordered crystals, without zero-point energy, spin–orbit coupling or a Hubbard U. VASP gives the energies, forces and stresses, and our own optimiser moves the atoms and the cell, with the stress corrected for the finite cutoff."}, "structure": {"cell": {"a": 5.242, "b": 7.241, "c": 4.943}, "sites": [["Sc", "4c", 0.0697, 0.25, 0.4781], ["Al", "4a", 0, 0, 0], ["O", "4c", 0.4544, 0.25, 0.6225], ["O", "8d", 0.1943, 0.5625, 0.6907]], "relaxed_in": "rev-vdW-DF2", "starting_structure": "a measured one from the Crystallography Open Database", "before_relaxation": {"space_group": "Pnma", "cell": {"a": 5.231, "b": 7.2, "c": 4.936}, "sites": [["Sc", "4c", 0.0701, 0.25, 0.4794], ["Al", "4a", 0, 0, 0], ["O", "4c", 0.455, 0.25, 0.6201], ["O", "8d", 0.1941, 0.5611, 0.6909]]}}, "values": {"volume_Å3_per_atom": 9.38, "density_g_per_cm3": 4.25, "formation_energy_eV_per_atom": -3.479, "band_gap_eV": 4.63, "least_direct_gap_eV": 4.79, "magnetic_order": "none"}, "measured": ["Measured at 293 K: a = 5.231 Å, b = 7.200 Å and c = 4.936 Å (Yamanaka et al., Journal of Mineralogical and Petrological Sciences 95, 182, 2000; COD 1544886). The relaxed volume is 0.9% larger. In the measured cell, the relaxed fractional coordinates put every atom within 0.02 Å of its measured place."], "notes_on_the_results": {"notes": ["Relaxed ScAlO₃: space group Pnma, 20 atoms in the primitive cell, 9.38 Å³ per atom, 4.25 g/cm³", "Neighbours: Sc has 8 O at 2.06 to 2.58 Å [1 more O at 3.03 Å]. Al has 6 O (2 at 1.89, 2 at 1.91 and 2 at 1.92 Å) [AlO₆ octahedron]. O1 has 2 Al at 1.92 Å and 2 Sc at 2.06 and 2.14 Å. O2 has 2 Al at 1.89 and 1.91 Å (142° apart) and 3 Sc (1 at 2.11, 1 at 2.32 and 1 at 2.58 Å). The shortest Sc–Al distance is 2.89 Å, Sc–Sc 3.46 Å and Al–Al 3.60 Å.", "Formation energy: −3.479 eV per atom, from hcp Sc (space group P6_3/mmc), fcc Al (space group Fm-3m) and O₂ molecules.", "Magnetism: no moments survive from a start with parallel spins.", "Band gap (rev-vdW-DF2): 4.63 eV, indirect, from Γ to a point near k = (0, 0, 0.43). The least direct gap is 4.79 eV, at Γ. Here k is in the reciprocal axes of the conventional cell."]}, "run_times": {"this_calculation": ["VASP, rev-vdW-DF2 single point, 2 runs (20 atoms): 47 s (24 k-points, spin-polarised, light settings) and 77 s (96 k-points) on 32 vCPUs (Intel Xeon).", "The learned potential PET-OMat, finite-difference Hessian to precondition DFT's relaxation (20 atoms): 10 s on 4 vCPUs (Intel Xeon).", "VASP, rev-vdW-DF2 relaxation (20 atoms, 24 k-points, 3 steps): 1.7 min on 32 vCPUs (AMD EPYC).", "VASP, rev-vdW-DF2 single point with band energies (20 atoms, 72 k-points, bands at 120 k-points): 2.9 min on 32 vCPUs (Intel Xeon).", "Together these used 3.5 vCPU-hours."]}}